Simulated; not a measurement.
{"material": "amorphous SiO₂/largely crystalline HfO₂ with an oxide layer of 50% Sr and 50% Zr", "family": "dipole layers between amorphous silica and largely crystalline hafnia", "design": {"dopant": "Zr", "codopant": "Sr", "share": 50}, "added_cations_1e14_per_cm2": {"Sr": 3.63, "Zr": 3.63}, "method": "Learned potentials made this structure. NEP89 quenched the two films, and PET-MAD relaxed them, and then, with every mass set to 25 u, melted the middle of the stack at 5000 K, held it at 3200 K for 4.5 ps, cooled it to 1400 K in 9 ps and then to 100 K, and relaxed it. r²SCAN at 500 eV (PAW, Γ point, dipole correction) then relaxed it for up to 12 steps, towards 0.12 eV/Å. Atoms tagged 0 stayed where the potentials put them, and those tagged 2 moved as one body. The undoped stacks' and crystalline oxides' values were calculated beforehand in the DFT code, with the same PAW files. A threshold shift is the vacuum step of a blank, which is the same stack with a layer of HfO₂, less this stack's.", "check_against_measurements": "This method missed its check: for six elements, differences between mean shifts were 0.32 V off, where 0.25 was allowed and predicting no change gives 0.44. That supports a large change's direction, and not its size. The other quantities are unchecked. Measured with Sr alone, in other stacks: the most negative of five caps of unknown dose (Kirsch et al., Applied Physics Letters, 2008), whose shifts were 0.25 to 0.6 V in size (Sivasubramani et al., VLSI Symposium 2007). No measured shift was compared for Zr.", "limits": "There is no silicon channel, gate metal or fixed charge, and the layer was put at the interface by hand. The potentials have no explicit long-range electrostatics. PET-MAD's energies favour large dipoles more than r²SCAN's do, so it probably exaggerates differences between layers. The slab's free faces can set its gap. The melt's height is fixed by an assumed volume for each oxide, which the added thickness mostly repeats.", "note": "This is one small glass. Its step scatters from glass to glass by 0.6 to 1.2 V, depending on the layer, so only the mean of many is a prediction. A state's shares are as the DFT code divides it among the atoms, and another division would give other shares.", "zero_of_the_shifts": "The blank only adds HfO₂ to HfO₂, which should shift nothing, yet its vacuum step lies 0.26 ± 0.05 V from that of the stack with no layer, for an unknown cause. So the zero of these shifts is unsure by about that much, and those from the blank were mostly more negative than the measured ones.", "threshold_shift_of_all_cells_V": {"mean": -0.602, "standard_error": 0.078, "cells": 128, "mean_from_the_stack_with_no_layer": -0.338}, "r2SCAN": {"vacuum_step_hafnia_less_silica_eV": 0.149, "slab_gap_eV": 4.013, "highest_filled_state_shares": {"Si": 0.0, "O": 0.95, "Hf": 0.05, "Sr": 0.0, "Zr": 0.0}, "lowest_empty_state_shares": {"Si": 0.2, "O": 0.65, "Hf": 0.04, "Sr": 0.04, "Zr": 0.07}, "threshold_shift_V": -2.015, "largest_force_left_eV_per_angstrom": 0.083, "dopants": {"Sr": {"effective_coordination_number": 5.05, "oxygen_bond_angstrom": 2.539, "share_of_its_oxygens_on_Si": 0.67, "share_of_its_oxygens_on_Hf": 0.44}, "Zr": {"effective_coordination_number": 5.5, "oxygen_bond_angstrom": 2.096, "share_of_its_oxygens_on_Si": 0.58, "share_of_its_oxygens_on_Hf": 0.37}}, "Si_O_Si_bridges": 41, "oxygens_on_one_Si": 14, "O_O_bonds": 0}, "structure_from_the_learned_potentials": {"cell_angstrom": [10.5, 10.5, 29.0], "elements": "Si O O O O Si O Si O O O O O O O O Si O O O O Si Si O Si Si Si Si O O O O O O O O O Si O O O Si Si O O O Si O Si Si Si Si O O Si O O O O O O O Si Si O O Si Si O Si O O O O O O O Hf O O O O O O Hf Hf Hf Hf Hf Hf Hf O O Hf Hf Hf Hf Hf Hf Hf Hf Hf Hf O O O O O Hf O O O Hf O O Hf O O O O O O O O O O O O O Hf O O Hf O O O O O Hf O O O O O O O O O O O O Sr O Zr Sr Zr O O Zr Zr O O Sr Sr", "tags": "00000110011001011111111110001000100000011011111001110100100101001111111022111212111212111222212111111221221221112122111222122212221122221112211211111111111111111111", "positions_angstrom": [[9.438, 1.567, 7.218], [3.667, 6.087, 7.377], [10.252, 8.343, 5.598], [7.912, 2.169, 7.371], [0.241, 3.894, 8.499], [0.259, 3.593, 11.965], [4.224, 4.126, 12.914], [0.986, 3.529, 7.126], [6.335, 0.138, 7.132], [7.043, 5.791, 11.248], [5.931, 8.216, 11.661], [3.45, 8.221, 8.901], [4.907, 9.695, 5.241], [5.816, 1.33, 11.413], [9.073, 8.654, 8.097], [5.54, 1.629, 8.916], [0.219, 7.912, 15.535], [5.174, 6.924, 13.692], [10.447, 4.867, 10.978], [1.763, 9.288, 12.135], [9.333, 7.538, 16.432], [6.592, 7.197, 10.575], [7.413, 1.534, 11.706], [7.451, 4.94, 13.724], [9.811, 4.792, 9.467], [6.342, 1.71, 7.488], [2.511, 9.424, 8.311], [1.383, 8.343, 5.801], [0.236, 8.511, 18.504], [2.467, 2.821, 7.248], [5.47, 8.047, 7.181], [5.261, 2.635, 6.672], [7.974, 1.049, 13.101], [9.355, 0.16, 6.437], [1.267, 4.969, 6.452], [10.402, 2.577, 6.362], [9.43, 6.233, 8.838], [3.481, 10.419, 5.652], [10.253, 1.352, 8.612], [1.904, 10.077, 9.643], [5.536, 6.782, 9.394], [2.72, 5.62, 6.131], [3.298, 2.926, 12.4], [8.345, 4.087, 9.621], [10.134, 10.307, 10.876], [5.651, 9.663, 13.798], [5.134, 2.342, 10.276], [7.583, 8.795, 5.852], [6.082, 9.27, 6.317], [6.136, 8.169, 13.357], [0.924, 9.341, 10.815], [9.348, 7.742, 9.373], [2.229, 6.995, 5.367], [0.06, 2.306, 11.009], [9.071, 9.065, 6.508], [2.196, 9.582, 5.082], [3.415, 1.568, 13.301], [1.453, 8.596, 7.407], [3.56, 4.339, 5.464], [7.97, 7.935, 10.197], [3.37, 10.364, 7.293], [0.233, 7.998, 10.18], [4.518, 7.212, 8.19], [3.714, 2.834, 6.151], [8.175, 1.234, 10.314], [7.535, 3.19, 11.908], [2.497, 9.489, 16.61], [7.198, 4.286, 10.734], [3.615, 2.44, 10.825], [9.797, 1.189, 10.16], [7.654, 7.856, 13.87], [3.457, 1.497, 5.221], [0.255, 9.81, 21.891], [3.759, 2.037, 22.1], [9.041, 3.775, 20.293], [6.802, 6.203, 15.937], [3.793, 1.627, 18.844], [7.258, 0.564, 23.48], [5.436, 3.478, 20.333], [7.253, 9.81, 21.893], [7.5, 8.709, 18.017], [5.309, 4.147, 18.078], [2.097, 3.241, 20.34], [5.505, 6.971, 23.911], [7.209, 4.146, 19.63], [3.757, 0.563, 23.479], [9.402, 2.79, 17.0], [7.235, 9.75, 19.706], [1.952, 7.294, 18.826], [2.006, 8.402, 22.376], [9.006, 3.155, 22.396], [9.004, 4.529, 23.865], [2.007, 1.714, 23.915], [8.938, 7.349, 18.478], [5.506, 8.401, 22.376], [0.132, 10.015, 19.816], [5.509, 2.003, 17.8], [1.988, 2.023, 17.888], [5.459, 5.952, 17.394], [3.595, 4.484, 19.637], [3.827, 10.177, 19.73], [7.255, 5.821, 23.49], [3.755, 5.821, 23.49], [5.393, 8.819, 20.254], [9.005, 6.97, 23.911], [5.504, 9.775, 23.843], [8.904, 4.278, 15.795], [2.004, 4.529, 23.864], [5.507, 3.153, 22.396], [2.015, 5.8, 20.132], [0.014, 5.921, 18.53], [5.843, 0.576, 19.209], [0.255, 5.82, 23.489], [4.289, 5.341, 15.86], [3.754, 4.561, 21.91], [0.257, 0.564, 23.479], [3.838, 2.07, 16.37], [8.933, 0.393, 19.454], [2.411, 4.087, 18.014], [0.255, 4.562, 21.909], [5.506, 4.529, 23.864], [7.256, 4.563, 21.91], [2.159, 8.606, 20.278], [0.256, 2.039, 22.1], [9.009, 9.774, 23.844], [2.005, 6.97, 23.909], [1.689, 7.982, 16.374], [3.756, 7.285, 22.094], [0.255, 7.284, 22.092], [9.006, 8.4, 22.376], [7.326, 5.935, 18.739], [0.141, 2.688, 18.604], [2.008, 3.153, 22.396], [9.007, 1.713, 23.918], [7.256, 7.284, 22.093], [7.258, 2.039, 22.101], [6.048, 2.851, 14.603], [7.543, 2.819, 18.104], [0.464, 4.358, 19.771], [5.509, 1.714, 23.918], [2.007, 9.776, 23.844], [3.894, 6.424, 18.582], [8.898, 8.357, 20.271], [3.751, 9.809, 21.891], [3.31, 9.099, 17.99], [8.845, 1.571, 15.57], [1.798, 3.54, 12.485], [1.763, 0.55, 19.484], [0.175, 6.52, 14.676], [6.086, 0.686, 16.399], [3.378, 9.912, 15.331], [0.858, 0.897, 14.431], [10.381, 9.306, 14.878], [5.44, 5.009, 14.263], [7.947, 9.746, 15.603], [8.05, 2.937, 14.174], [9.91, 3.433, 13.302], [5.759, 3.82, 10.181], [8.511, 6.168, 14.876], [4.728, 0.972, 14.976], [1.502, 0.236, 16.842], [0.829, 2.701, 16.167], [1.884, 4.771, 15.623], [3.982, 9.928, 11.841]]}, "structure_after_r2SCAN": {"cell_angstrom": [10.5, 10.5, 29.0], "elements": "Si O O O O Si O Si O O O O O O O O Si O O O O Si Si O Si Si Si Si O O O O O O O O O Si O O O Si Si O O O Si O Si Si Si Si O O Si O O O O O O O Si Si O O Si Si O Si O O O O O O O Hf O O O O O O Hf Hf Hf Hf Hf Hf Hf O O Hf Hf Hf Hf Hf Hf Hf Hf Hf Hf O O O O O Hf O O O Hf O O Hf O O O O O O O O O O O O O Hf O O Hf O O O O O Hf O O O O O O O O O O O O Sr O Zr Sr Zr O O Zr Zr O O Sr Sr", "tags": "00000110011001011111111110001000100000011011111001110100100101001111111022111212111212111222212111111221221221112122111222122212221122221112211211111111111111111111", "positions_angstrom": [[9.438, 1.567, 7.218], [3.667, 6.087, 7.377], [10.252, 8.343, 5.598], [7.912, 2.169, 7.371], [0.241, 3.894, 8.499], [0.257, 3.605, 11.98], [4.266, 4.138, 12.885], [0.986, 3.529, 7.126], [6.335, 0.138, 7.132], [7.035, 5.804, 11.255], [5.928, 8.239, 11.685], [3.45, 8.221, 8.901], [4.907, 9.695, 5.241], [5.827, 1.339, 11.416], [9.073, 8.654, 8.097], [5.544, 1.634, 8.914], [0.102, 8.012, 15.609], [5.132, 6.932, 13.692], [10.443, 4.875, 10.982], [1.782, 9.225, 12.104], [9.215, 7.651, 16.508], [6.575, 7.214, 10.597], [7.416, 1.561, 11.736], [7.419, 4.979, 13.768], [9.806, 4.791, 9.474], [6.342, 1.71, 7.488], [2.511, 9.424, 8.311], [1.383, 8.343, 5.801], [0.091, 8.601, 18.588], [2.467, 2.821, 7.248], [5.47, 8.047, 7.181], [5.261, 2.635, 6.672], [7.947, 1.095, 13.146], [9.355, 0.16, 6.437], [1.267, 4.969, 6.452], [10.402, 2.577, 6.362], [9.43, 6.233, 8.838], [3.481, 10.419, 5.652], [10.253, 1.352, 8.612], [1.888, 10.085, 9.623], [5.533, 6.796, 9.4], [2.72, 5.62, 6.131], [3.305, 2.954, 12.407], [8.339, 4.093, 9.63], [10.154, 10.321, 10.886], [5.588, 9.666, 13.856], [5.136, 2.342, 10.283], [7.583, 8.795, 5.852], [6.082, 9.27, 6.317], [6.092, 8.186, 13.39], [0.927, 9.333, 10.804], [9.333, 7.739, 9.376], [2.229, 6.995, 5.367], [0.069, 2.327, 11.004], [9.071, 9.065, 6.508], [2.196, 9.582, 5.082], [3.394, 1.61, 13.33], [1.453, 8.596, 7.407], [3.56, 4.339, 5.464], [7.954, 7.942, 10.191], [3.37, 10.364, 7.293], [0.218, 8.008, 10.163], [4.518, 7.212, 8.19], [3.714, 2.834, 6.151], [8.189, 1.252, 10.348], [7.518, 3.218, 11.924], [2.392, 9.583, 16.704], [7.184, 4.3, 10.742], [3.619, 2.433, 10.837], [9.808, 1.2, 10.173], [7.597, 7.887, 13.931], [3.457, 1.497, 5.221], [0.093, 9.915, 21.991], [3.597, 2.141, 22.199], [8.876, 3.882, 20.386], [6.681, 6.213, 15.993], [3.653, 1.711, 18.922], [7.096, 0.669, 23.58], [5.285, 3.57, 20.424], [7.092, 9.915, 21.993], [7.372, 8.81, 18.092], [5.151, 4.234, 18.17], [1.938, 3.345, 20.426], [5.344, 7.076, 24.011], [7.054, 4.259, 19.733], [3.595, 0.667, 23.578], [9.255, 2.858, 17.1], [7.089, 9.83, 19.799], [1.813, 7.399, 18.927], [1.844, 8.506, 22.476], [8.845, 3.259, 22.495], [8.842, 4.633, 23.965], [1.845, 1.819, 24.015], [8.793, 7.449, 18.555], [5.344, 8.506, 22.475], [-0.01, 10.086, 19.92], [5.389, 2.092, 17.901], [1.831, 2.113, 18.028], [5.301, 6.012, 17.444], [3.446, 4.588, 19.736], [3.69, 10.276, 19.834], [7.093, 5.925, 23.59], [3.594, 5.926, 23.589], [5.244, 8.912, 20.347], [8.843, 7.074, 24.011], [5.343, 9.88, 23.942], [8.814, 4.331, 15.863], [1.842, 4.633, 23.964], [5.345, 3.258, 22.496], [1.866, 5.904, 20.219], [-0.14, 5.999, 18.598], [5.709, 0.665, 19.304], [0.094, 5.925, 23.588], [4.179, 5.376, 15.886], [3.592, 4.666, 22.01], [0.095, 0.669, 23.579], [3.774, 2.168, 16.423], [8.795, 0.465, 19.548], [2.281, 4.16, 18.115], [0.093, 4.667, 22.009], [5.344, 4.634, 23.964], [7.094, 4.667, 22.009], [1.995, 8.711, 20.375], [0.094, 2.144, 22.2], [8.847, 9.878, 23.944], [1.843, 7.075, 24.009], [1.565, 8.092, 16.456], [3.594, 7.389, 22.194], [0.093, 7.388, 22.192], [8.844, 8.504, 22.476], [7.17, 6.027, 18.807], [-0.019, 2.791, 18.711], [1.846, 3.258, 22.495], [8.845, 1.818, 24.017], [7.094, 7.388, 22.193], [7.096, 2.143, 22.201], [6.024, 2.905, 14.656], [7.398, 2.932, 18.188], [0.3, 4.463, 19.876], [5.347, 1.818, 24.018], [1.845, 9.88, 23.944], [3.729, 6.504, 18.61], [8.746, 8.425, 20.36], [3.589, 9.914, 21.991], [3.177, 9.2, 18.095], [8.768, 1.631, 15.651], [1.806, 3.572, 12.46], [1.602, 0.652, 19.595], [0.06, 6.604, 14.779], [6.002, 0.777, 16.49], [3.294, 9.99, 15.431], [0.75, 1.028, 14.574], [10.287, 9.4, 14.93], [5.388, 5.036, 14.322], [7.847, 9.81, 15.667], [8.01, 2.992, 14.221], [9.904, 3.436, 13.317], [5.756, 3.823, 10.17], [8.42, 6.215, 14.97], [4.65, 1.049, 15.077], [1.4, 0.333, 16.932], [0.704, 2.797, 16.289], [1.752, 4.892, 15.81], [3.959, 9.967, 11.943]]}, "run_times": ["melt and quench of 2 cells with the learned potential PET-MAD, 64 runs (164 atoms): 3,184 to 4,962 s each on 4 vCPUs (AMD EPYC, Intel Xeon).", "r²SCAN relaxation, 128 runs (164 atoms): 120 to 1,260 s each on 16 vCPUs (AMD EPYC, Intel Xeon).", "HSE06 single point, 4 runs (164 atoms): 461 to 1,024 s each on 16 vCPUs (AMD EPYC, Intel Xeon)."]}